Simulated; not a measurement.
{"formula": "BaCu2SbAs", "space_group": "P4/nmm", "property": "orbital make-up of the electronic states", "method": {"name": "r²SCAN, with Löwdin's projections of the states", "program": "our DFT code", "known_error": "In our tests on 61 crystals, our DFT code and VASP agreed within 0.05 eV on a centre and 1 point on a share nine times in ten, but another choice of orbitals often changes a share by 10 to 60% of itself, and typically moves a centre by 0.1 eV, or by 0.3 for an early metal's d and 0.7 for a metal's p."}, "notes": ["Our DFT code projects the states on free atoms' orbitals, made orthogonal by Löwdin's method, and our own script averages over energy, so counts and shares are approximate.", "A shell's centre is the mean energy of the middle 80% of its filled states, over all its element's atoms, and its marks are the means around their 10% and 90% points. Its count includes its share of the bonds, so a formally empty shell has one too.", "Energies are from the Fermi level, and states are counted down to −12 eV, or −17 for Ba 5p, Sb 5s, Sb 5p, As 4s and As 4p. A shell may have gaps between its marks, so its centre is a mean and needn't be a level. Weight in a distant band can pull a mark far out, and the centre too.", "Densities of states are of both spins, and are converged to about 5%, except beside narrow peaks and in dips. Those at the Fermi level are averaged over about 0.1 eV, so beside a steep edge they take in its tail.", "The rest of the states lies in shells that aren't named, such as most elements' outer s, or in no orbital, as between the atoms. Most metals' empty p shells aren't projected on, so their neighbours' counts and shares take in part of that weight.", "The empty d shell of Ba is projected on for the shares, and not for the counts.", "The d shell of Ba is wide enough to take in part of the neighbours' states, so its weight at the Fermi level can be too high.", "These states are calculated without spin–orbit coupling, which would split Ba 5p and Sb 5p."], "values": {"filled_shells": {"Ba 5p": {"electrons_per_atom": 6.0, "centre_eV": -13.33, "lower_mark_eV": -13.7, "upper_mark_eV": -11.9}, "Cu 3d": {"electrons_per_atom": 9.8, "centre_eV": -2.96, "lower_mark_eV": -3.9, "upper_mark_eV": -1.9}, "Sb 5s": {"electrons_per_atom": 1.7, "centre_eV": -9.41, "lower_mark_eV": -10.4, "upper_mark_eV": -5.7}, "Sb 5p": {"electrons_per_atom": 4.4, "centre_eV": -2.66, "lower_mark_eV": -4.8, "upper_mark_eV": -0.5}, "As 4s": {"electrons_per_atom": 1.8, "centre_eV": -10.83, "lower_mark_eV": -12.9, "upper_mark_eV": -5.4}, "As 4p": {"electrons_per_atom": 4.0, "centre_eV": -3.12, "lower_mark_eV": -6.1, "upper_mark_eV": -0.7}}, "states_at_the_fermi_level_per_eV_per_atom": 0.38, "mean_states_per_eV_per_atom_in_ranges_from_the_fermi_level": {"−1.5 to 0 eV": 0.53, "−0.3 to 0 eV": 0.42, "0 to 0.3 eV": 0.32, "0 to 1.5 eV": 0.21}, "shares_at_the_fermi_level_percent": {"Sb 5p": 34, "As 4p": 27, "Cu 3d": 21, "Ba 5d": 10, "As 4s": 2, "Sb 5s": 1, "the rest": 6}, "states_at_the_fermi_level_per_eV_per_atom_of_its_element": {"Ba 5d": 0.19, "Cu 3d": 0.2, "Sb 5s": 0.013, "Sb 5p": 0.64, "As 4s": 0.041, "As 4p": 0.5}}, "structure": {"origin_choice": 2, "cell": {"a": 4.579, "c": 10.418}, "sites": [["Ba", "2c", 0.25, 0.25, 0.2585], ["Cu", "2a", 0.75, 0.25, 0], ["Cu", "2c", 0.25, 0.25, 0.6035], ["Sb", "2c", 0.25, 0.25, 0.8681], ["As", "2b", 0.75, 0.25, 0.5]], "relaxed_in": "r²SCAN", "starting_structure": "a calculated one from the Open Quantum Materials Database"}, "ground_state": {"method": "r²SCAN", "program": "our DFT code", "energy_above_hull_meV_per_atom": 10, "magnetic_order": "none"}, "notes_on_the_results": {"notes": ["Within 1.5 eV of the Fermi level the density of states, per eV and atom and averaged over about 0.1 eV, is highest (0.69) at −1.40 eV. Within 1.5 eV of the Fermi level it is lowest (0.13) at +0.90 eV."]}, "run_times": {"this_property": ["Our DFT code, r²SCAN single point with density of states, 2 runs (10 atoms, 256 k-points, 1,372-point k-mesh for the density of states): 22 to 25 s each on 16 vCPUs (AMD EPYC).", "Of these, the runs added for the analysis of the shells (methods run: r²SCAN) used 6.7 vCPU-minutes.", "Of these, the runs added for the analysis of the Fermi level (methods run: r²SCAN) used 5.9 vCPU-minutes.", "A calculation may also rest on runs that weren't added for it."]}}